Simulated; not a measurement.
{"formula": "Er3GaS6", "space_group": "Cmc2_1", "property": "dielectric response", "method": {"name": "r²SCAN perturbation theory, at 0 K", "program": "our DFT code", "known_error": "In our tests against measurements, in r²SCAN, electronic permittivities of main-group and closed-shell compounds were typically 4% too high (65 crystals), and static ones under 20 were 4% off (85, mostly measured at room temperature), but no tested crystal had 4f in the core without being an oxide."}, "notes": ["The indices and the reflectance, at normal incidence, hold well below the gap and above the vibrations, and the polarisability is by Clausius and Mossotti's relation. A single permittivity is a mean over directions, and the single index and the reflectance follow from the mean electronic permittivity. The principal indices are listed lowest first, and the birefringence is their spread.", "Tensors have x along a and y in the plane of a and b, and a Born tensor is that of the atom at its site's listed position, with a row for each direction of the field. An element's sites are numbered in the structure's order.", "The listed frequencies are harmonic, at Γ and transverse, with each degenerate set given once. Stability away from Γ wasn't calculated.", "The static permittivity is for a cell that keeps its shape, so it leaves out any part from a piezoelectric strain.", "The remaining notes are on the crystal's structure and ground state.", "Er is calculated as trivalent, with its 4f electrons held in the core, so their moment and levels are left out. Its PAW file is pslibrary's, regenerated with an added f projector that was set by agreement with VASP.", "The gap in r²SCAN is usually too narrow, but the 4f levels that are left out, above all Pr's and Tb's, can really lie inside a wide gap, and make the real one narrower still."], "values": {"static_permittivity": 12.8, "electronic_permittivity": 6.02, "ionic_permittivity": 6.82, "refractive_index": 2.45, "principal_refractive_indices": [2.42, 2.461, 2.48], "birefringence": 0.059, "reflectance_below_the_gap": 0.177, "electronic_polarisability_Å3_per_formula_unit": 33.2, "static_permittivity_tensor": [[13.5, 0, 0], [0, 12.4, 0], [0, 0, 12.6]], "electronic_permittivity_tensor": [[6.05, 0, 0], [0, 5.86, 0], [0, 0, 6.15]], "born_charges_e": [{"site": "Er1", "mean": 3.63, "tensor": [[3.74, 0, 0], [0, 3.58, -0.3], [0, -0.1, 3.57]]}, {"site": "Er2", "mean": 3.82, "tensor": [[4.12, 0.34, 0.26], [0.1, 3.67, -0.04], [0.02, -0.09, 3.68]]}, {"site": "Ga", "mean": 2.6, "tensor": [[2.29, 0, 0], [0, 2.35, -0.19], [0, 0, 3.16]]}, {"site": "S1", "mean": -2.28, "tensor": [[-1.98, 0, 0], [0, -2.07, 0.03], [0, 0.2, -2.81]]}, {"site": "S2", "mean": -2.31, "tensor": [[-2.34, 0, 0], [0, -2.43, 0.33], [0, 0.34, -2.14]]}, {"site": "S3", "mean": -2.2, "tensor": [[-2.23, 0.37, 0.1], [0.46, -2.4, -0.24], [0.28, -0.2, -1.96]]}, {"site": "S4", "mean": -2.45, "tensor": [[-2.74, -0.08, -0.48], [0.02, -1.99, -0.11], [-0.2, -0.09, -2.61]]}], "infrared_active_frequencies_cm-1": [69, 70, 73, 78, 84, 90, 91, 105, 109, 111, 114, 126, 134, 144, 150, 163, 173, 177, 197, 204, 210, 215, 220, 221, 229, 230, 233, 235, 245, 250, 255, 255, 260, 286, 292, 325, 327, 334, 334, 337, 346, 351, 373, 378], "permittivity_that_each_adds": [0.02, 0.02, 0.06, 0.08, 0.03, 0.01, 0.02, 0.0, 0.32, 0.11, 0.4, 0.23, 0.01, 0.07, 0.0, 0.06, 0.07, 0.56, 0.21, 0.11, 1.33, 0.04, 0.34, 0.92, 0.0, 0.02, 0.61, 0.18, 0.11, 0.03, 0.1, 0.17, 0.0, 0.01, 0.02, 0.06, 0.1, 0.02, 0.0, 0.11, 0.16, 0.01, 0.05, 0.01], "other_optical_frequencies_cm-1": [69, 74, 87, 97, 115, 176, 202, 224, 228, 235, 254, 337, 350], "highest_polar_longitudinal_frequency_cm-1": 387}, "structure": {"cell": {"a": 10.581, "b": 13.147, "c": 6.39}, "sites": [["Er", "4a", 0, 0.0975, 0], ["Er", "8b", 0.1849, 0.4006, 0.09], ["Ga", "4a", 0, 0.2987, 0.6259], ["S", "4a", 0, 0.2826, 0.2739], ["S", "4a", 0, 0.4596, 0.7726], ["S", "8b", 0.1659, 0.232, 0.8067], ["S", "8b", 0.1628, 0.0311, 0.2936]], "relaxed_in": "r²SCAN", "starting_structure": "a measured one from the Crystallography Open Database"}, "ground_state": {"method": "r²SCAN", "program": "our DFT code", "energy_above_hull_meV_per_atom": 0, "magnetic_order_without_4f_moments": "none"}, "notes_on_the_results": {"notes": ["Of the 6.82 that the ions add to the mean permittivity, 1.33 comes from the vibration at 210 cm⁻¹ (kinetic energy 78% S and 18% Er), 0.92 from that at 221 cm⁻¹ (87% S) and 0.61 from that at 233 cm⁻¹ (87% S). The lowest vibration that adds 0.1 or more is at 109 cm⁻¹ (46% Ga, 30% Er and 24% S), and adds 0.32. The polar vibrations' mean frequency, weighted by what each adds and taken over inverse squares, is 171 cm⁻¹.", "The lowest optical vibration's kinetic energy is 91% Er, and the highest one's 81% S and 18% Ga."]}, "run_times": {"this_property": ["Our DFT code, r²SCAN DFPT Γ-point phonons, permittivity and Born charges with their ground state (20 atoms, 48 k-points, 288-point k-mesh for the field's response in a reduced basis): 9.4 min on 16 vCPUs (AMD EPYC)."]}}